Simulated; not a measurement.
{"formula": "Sc2PtSi", "space_group": "Amm2", "property": "relaxed structure and formation energy", "method": {"name": "r²SCAN", "program": "dft", "known_error": "On alloys and other crystals with few anions or none in our tests, it missed measured formation enthalpies by 0.05 eV per atom and volumes by 1.5% on average. Its competing phases and elements may have used one too. Put on one zero, their energies agreed within 0.13 meV per atom in nine of ten, but about one magnetic run in fifty ended in another state."}, "notes": ["A learned potential took the relaxation's first steps, and DFT finished it. No distortion of lower symmetry was looked for, except any that an order of spins or orbitals brings, so the crystal may be unstable against one.", "The values with spin–orbit coupling rest on a further run, with no atom moved. All the others leave it out.", "The hull is built from a list of measured and predicted phases of these elements, in the same method. Most of those were relaxed by a learned potential and then loosely by DFT, which in a few left the potential's cell as it was.", "In our tests the cohesive energies of 22 transition metals missed by 0.4 eV per atom on average, and a compound carries its elements' errors in proportion.", "The states at the Fermi level are averaged over about 0.1 eV.", "A label such as Sc1 counts that element's sites, in the structure's order.", "The formation energy is relative to hcp Sc (ferromagnetic in r²SCAN, unlike the real metal; the moments lower that metal by about 40 meV per Sc atom), fcc Pt and diamond Si.", "Our list of phases has no other structure of this formula, so none was compared."], "values": {"formation_energy_eV_per_atom": -1.092, "energy_above_hull_meV_per_atom": 12, "cohesive_energy_eV_per_atom": 5.69, "band_gap_eV": 0.0, "states_at_fermi_level_per_eV_per_atom": 0.45, "unenhanced_sommerfeld_coefficient_mJ_per_K2_per_mol_of_atoms": 1.07, "density_g_per_cm3": 6.99, "volume_Å3_per_atom": 18.59, "magnetic_order": "none", "formation_energy_with_spin_orbit_eV_per_atom": -1.085, "band_gap_with_spin_orbit_eV": 0.0, "states_at_fermi_level_with_spin_orbit_per_eV_per_atom": 0.47, "dimensions_of_bonding": 3, "is_polar": true, "nearest_neighbours_Å": {"Pt–Si": 2.59, "Sc–Pt": 2.8, "Sc–Si": 2.81}, "neighbours": {"Sc1": "4 Si at 2.81 Å, 3 Pt (1 at 2.81 and 2 at 2.88 Å) and 8 Sc (4 at 3.46, 2 at 3.56 and 2 at 3.59 Å)", "Sc2": "4 Pt at 2.80 Å, 3 Si (1 at 2.82 and 2 at 2.87 Å) and 8 Sc (4 at 3.46, 2 at 3.56 and 2 at 3.59 Å)", "Pt": "2 Si at 2.59 Å and 7 Sc (4 at 2.80, 1 at 2.81 and 2 at 2.88 Å)", "Si": "2 Pt at 2.59 Å and 7 Sc (4 at 2.81, 1 at 2.82 and 2 at 2.87 Å)"}, "shortest_distances_of_other_pairs_Å": {"Pt–Pt": 3.56, "Si–Si": 3.56}, "lowest_mixture_of_other_formulas": [{"formula": "ScPt", "space_group": "Cmcm", "share_of_atoms": 0.389, "formation_energy_eV_per_atom": -1.32, "structure_is_from": "OQMD"}, {"formula": "Sc3PtSi3", "space_group": "Pnma", "share_of_atoms": 0.389, "formation_energy_eV_per_atom": -1.056, "structure_is_from": "the Materials Project"}, {"formula": "Sc5Si3", "space_group": "P6_3/mcm", "share_of_atoms": 0.222, "formation_energy_eV_per_atom": -0.81, "structure_is_from": "the Materials Project"}], "energy_above_that_mixture_meV_per_atom": 12}, "structure": {"cell": {"a": 4.117, "b": 3.558, "c": 10.15}, "sites": [["Sc", "2a", 0, 0, 0], ["Sc", "2b", 0.5, 0, 0.2893], ["Pt", "2a", 0, 0, 0.723], ["Si", "2b", 0.5, 0, 0.5676]], "relaxed_in": "r²SCAN", "before_relaxation": {"source": "a calculated one from the Alexandria database", "space_group": "Amm2", "cell": {"a": 4.155, "b": 3.526, "c": 10.181}, "sites": [["Sc", "2a", 0, 0, 0], ["Sc", "2b", 0.5, 0, 0.2905], ["Pt", "2a", 0, 0, 0.7233], ["Si", "2b", 0.5, 0, 0.5668]]}}, "notes_on_the_results": {"notes": ["The ScPt in the mixture lies 15 meV per atom below a measured form, which is in space group Pm-3m (COD 1523662).", "The relaxed crystal is itself among the listed phases, one from Alexandria.", "No lower state came from starting with parallel spins."]}, "run_times": {"relaxation_and_ground_state": ["The learned potential PET-MAD, first guess at the structure, which DFT may not use (4 atoms): 10 s on 4 vCPUs (Intel Xeon).", "r²SCAN single point, 4 runs (4 atoms): from 4 s (480 k-points, light settings) to 27 s (480 k-points, spin-polarised, light settings) on 4 vCPUs, summing to 53 s.", "r²SCAN relaxation, 2 runs (4 atoms, 6 steps): 16 s (480 k-points) and 74 s (3,000 k-points) on 4 vCPUs (Intel Xeon 6975P-C).", "r²SCAN single point with band energies (4 atoms, 576 k-points, bands at 490 k-points): 47 s on 4 vCPUs (AMD EPYC 7R43).", "r²SCAN single point with density of states (4 atoms, 1,944 k-points): 22 s on 4 vCPUs (Intel Xeon Platinum 8488C).", "r²SCAN+SOC single point with density of states (4 atoms, 1,944 k-points): 3 s on one H100 GPU.", "Together these used 15 vCPU-minutes and 3 s of an H100."]}}